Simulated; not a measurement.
{"material": "amorphous C₅₅B₃₅Si₁₀ at 2.907 g/cm³", "nominal_atomic_percent": {"B": 35.0, "C": 55.0, "Si": 10.0}, "how_its_cells_were_made": "Learned potentials (NEPs) cooled 6 melts of about 100 atoms (starting temperature 3800 to 4400 K) at 8.9 to 37 K/ps, at the stated density. Of several coolings of each, the amorphous one of lowest energy was annealed by the learned potential PET-MAD. The amorphous ones were 2 from NEP89 and 4 from the NEP fitted to PBEsol. VASP, in r²SCAN+rVV10 without spin, then relaxed each glass's atoms at 0 K. Springs hindered gas molecules from forming while it was hot. The density is an input. So fast a quench leaves far more dangling bonds than a real film has, and the composition may really crystallise or unmix.", "cell": "Number 2 of 6. One cell's values scatter about the glass's.", "atoms_in_the_cell": {"B": 36, "C": 56, "Si": 10}, "structure": {"method": "A learned potential's quench, last relaxed in r²SCAN+rVV10 by our DFT code.", "cubic_cell_side_angstrom": 9.153, "positions_angstrom": {"B": [[4.48, 1.07, 6.56], [8.92, 5.33, 2.52], [5.24, 0.6, 0.03], [0.24, 8.23, 1.43], [6.43, 5.1, 4.27], [1.63, 7.05, 1.89], [7.22, 3.53, 2.23], [3.78, 6.38, 4.85], [1.2, 3.31, 7.43], [0.37, 2.09, 5.93], [4.11, 8.83, 1.79], [4.43, 4.23, 3.76], [7.67, 9.04, 7.96], [8.69, 0.23, 4.47], [6.62, 5.93, 8.73], [0.34, 5.92, 8.34], [8.76, 5.33, 6.81], [5.34, 3.44, 8.91], [7.21, 0.85, 6.54], [1.29, 7.0, 6.45], [2.15, 7.7, 9.03], [7.85, 3.87, 8.73], [8.3, 6.24, 0.3], [6.52, 8.0, 0.86], [3.68, 3.64, 6.94], [3.1, 2.55, 4.78], [4.88, 5.16, 5.24], [2.5, 5.26, 7.96], [0.78, 1.15, 0.09], [7.51, 1.49, 1.0], [6.85, 1.36, 8.16], [2.18, 4.54, 2.89], [2.99, 7.63, 2.67], [1.41, 8.38, 3.01], [1.72, 1.52, 6.85], [5.1, 2.53, 1.7]], "C": [[1.19, 5.55, 2.06], [8.64, 3.77, 2.72], [6.24, 8.97, 3.18], [1.81, 3.26, 4.17], [0.1, 9.02, 8.03], [0.58, 0.2, 6.67], [1.33, 8.37, 5.74], [8.02, 7.32, 1.42], [7.16, 3.6, 4.7], [0.94, 8.71, 0.01], [3.91, 3.35, 8.43], [4.45, 6.47, 1.0], [1.84, 2.96, 2.6], [2.88, 0.0, 3.26], [6.4, 5.81, 2.77], [3.25, 7.52, 1.02], [7.19, 5.39, 6.73], [5.85, 1.03, 5.83], [1.8, 6.63, 7.91], [4.28, 7.72, 5.68], [7.83, 6.47, 2.71], [4.36, 2.67, 3.76], [6.69, 1.23, 3.12], [3.89, 6.51, 3.26], [0.42, 5.92, 5.63], [6.56, 2.18, 1.99], [7.35, 4.97, 0.52], [7.06, 7.45, 5.58], [4.39, 0.37, 7.94], [5.42, 6.84, 9.05], [0.48, 2.94, 1.9], [3.1, 1.54, 5.95], [9.07, 1.62, 1.29], [8.51, 3.43, 4.13], [3.63, 5.1, 2.75], [8.84, 0.38, 2.12], [7.87, 0.4, 3.21], [5.18, 4.07, 1.15], [6.81, 0.34, 0.16], [0.63, 8.36, 4.37], [4.87, 4.0, 6.13], [2.31, 4.23, 6.76], [6.71, 2.88, 8.22], [4.22, 1.22, 1.13], [7.63, 6.51, 7.7], [3.06, 4.45, 0.06], [5.56, 8.19, 2.15], [5.19, 6.76, 2.43], [7.07, 7.78, 7.07], [6.71, 6.01, 5.49], [3.99, 5.01, 1.2], [0.05, 4.23, 8.04], [1.57, 2.04, 8.34], [8.57, 0.85, 5.88], [6.44, 4.68, 1.7], [0.49, 2.99, 4.76]], "Si": [[5.03, 7.8, 7.48], [5.99, 2.19, 4.44], [5.78, 8.52, 4.92], [1.24, 4.24, 0.66], [2.99, 8.94, 5.18], [3.29, 1.63, 8.72], [8.53, 6.96, 4.47], [3.2, 1.71, 2.61], [2.05, 5.19, 5.22], [6.62, 3.7, 6.53]]}}, "density": {"method": "It's an input.", "g_per_cm3": 2.91}, "pressure": {"method": "The static pressure at that density, in r²SCAN+rVV10 by our DFT code.", "known_error": "It was within 1.5 GPa of VASP's in 19 films. It depends on the quench, and isn't a prediction of a deposited film's stress.", "gpa": 9.9}, "thermal_conductivity": {"method": "Calculated by the harmonic theory of Allen and Feldman, in r²SCAN+rVV10 without spin, by our plane-wave PAW DFT code. That relaxed the cell's atoms again at its volume, to 0.003 eV/Å, and found its force constants by perturbation theory, at 500 eV and the k-point (¼, ¼, ¼). They were interpolated to 4×4×4 wavevectors. The long-ranged forces of the Born charges are left out in this cell, where the filled and empty levels at that k-point, which may be a defect's, lie within 0.5 eV, and the levels there are smeared by 0.05 eV. A mode's diffusivity sums its couplings to the others by the heat flux, and we gave that sum's delta function a Gaussian's standard deviation of 2.3 meV, which is four spacings of the lower half of the modes. The modes have Bose–Einstein statistics, and the structure is frozen at every temperature. Anharmonicity, the long free paths of sound waves, any electrons' heat and a film's interfaces are left out.", "known_error": "It failed its check, and can read far too low. For 17 films of silicon nitride, silicon and carbon at room temperature, it gave a median 0.7 of the measured value, and 0.4 to 1.0 for eight in ten. It told them apart no better than one constant does. Hydrogenated silicon came out at a third of the measured value, and a bulk diamond-like carbon at under a tenth. Three carbon films read 0.8 to 1.5 at room temperature, and 0.4 to 0.9 at 100 K.", "cautions": ["Some of these results are doubtful; see the notes after them."], "at_300_k_w_per_m_k": 1.61, "along_x_y_and_z_at_300_k_w_per_m_k": [1.75, 1.47, 1.62], "by_temperature_w_per_m_k": {"100 K": 0.429, "150 K": 0.782, "200 K": 1.11, "250 K": 1.39, "300 K": 1.61, "400 K": 1.93, "500 K": 2.12, "600 K": 2.25}, "notes_on_the_results": {"cautions": ["In this cell, halving or doubling the Gaussian changes the value at 100 K by 24%."]}}, "run_times": ["r²SCAN+rVV10 relaxation, perturbation theory and Allen–Feldman sums in our DFT code (102 atoms): 303 s on 16 vCPUs (AMD EPYC)."]}